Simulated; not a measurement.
{"formula": "La3Pt4Zn2", "space_group": "C2/m", "property": "relaxed structure and formation energy", "method": {"name": "r²SCAN", "program": "our DFT code", "known_error": "On alloys and other crystals with few anions or none in our tests, it missed measured formation enthalpies by 0.05 eV per atom and volumes by 1.5% on average. Its competing phases and elements may have used any of our builds. Put on one zero, their energies agreed within 0.13 meV per atom in nine of ten, but about one magnetic run in fifty ended in another state."}, "notes": ["A learned potential took the relaxation's first steps, and DFT finished it. No distortion of lower symmetry was looked for, except any that an order of spins or orbitals brings, so the crystal may be unstable against one.", "The values with spin–orbit coupling rest on a further run, with no atom moved. All the others leave it out. In our tests on six compounds, our DFT code and VASP differed by 0.01 eV per atom on average in the coupling's effect on the formation energy.", "The hull is built from a list of measured and predicted phases of these elements, in the same method. Most of those were relaxed by a learned potential and then loosely by DFT, which in a few left the potential's cell as it was.", "In our tests the cohesive energies of 22 transition metals missed by 0.4 eV per atom on average, and a compound carries its elements' errors in proportion.", "The states at the Fermi level are averaged over about 0.1 eV.", "A label such as La1 counts that element's sites, in the structure's order.", "The formation energy is relative to double hcp La, fcc Pt and hcp Zn.", "Our list of phases has no other structure of this formula, so none was compared."], "values": {"formation_energy_eV_per_atom": -1.055, "energy_above_hull_meV_per_atom": 20, "cohesive_energy_eV_per_atom": 5.22, "band_gap_eV": 0.0, "states_at_fermi_level_per_eV_per_atom": 0.57, "unenhanced_sommerfeld_coefficient_mJ_per_K2_per_mol_of_atoms": 1.34, "density_g_per_cm3": 11.11, "volume_Å3_per_atom": 22.05, "magnetic_order": "none", "formation_energy_with_spin_orbit_eV_per_atom": -1.02, "band_gap_with_spin_orbit_eV": 0.0, "states_at_fermi_level_with_spin_orbit_per_eV_per_atom": 0.57, "dimensions_of_bonding": 3, "is_polar": false, "nearest_neighbours_Å": {"Pt–Zn": 2.55, "La–Pt": 3.0}, "neighbours": {"La1": "8 Pt (4 at 3.06, 2 at 3.36 and 2 at 3.70 Å), 4 Zn at 3.51 Å and 2 La at 3.90 Å", "La2": "7 Pt at 3.00 to 3.16 Å, 4 Zn (2 at 3.21, 1 at 3.30 and 1 at 3.40 Å) and 2 La at 3.60 and 3.90 Å [1 more Pt at 3.70 Å]", "Pt1": "3 Zn (2 at 2.55 and 1 at 2.83 Å), 1 Pt at 2.90 Å and 5 La (2 at 3.15, 2 at 3.16 and 1 at 3.36 Å)", "Pt2": "1 Zn at 2.57 Å, 2 Pt at 2.89 Å and 6 La (5 at 3.00 to 3.09 and 1 at 3.70 Å)", "Zn": "4 Pt (2 at 2.55, 1 at 2.57 and 1 at 2.83 Å), 6 La at 3.21 to 3.51 Å and 2 Zn at 3.47 Å"}, "lowest_mixture_of_other_formulas": [{"formula": "La2Pt3Zn2", "space_group": "Cmcm", "share_of_atoms": 0.778, "formation_energy_eV_per_atom": -1.018, "structure_is_from": "Alexandria"}, {"formula": "LaPt", "space_group": "Cmcm", "share_of_atoms": 0.222, "formation_energy_eV_per_atom": -1.273, "structure_is_from": "the Materials Project"}], "energy_above_that_mixture_meV_per_atom": 20}, "structure": {"cell": {"a": 11.512, "b": 4.294, "c": 8.832, "beta": 114.62}, "sites": [["La", "2a", 0, 0, 0], ["La", "4i", 0.3608, 0, 0.3051], ["Pt", "4i", 0.082, 0, 0.4119], ["Pt", "4i", 0.2945, 0, 0.9286], ["Zn", "4i", 0.335, 0, 0.6634]], "relaxed_in": "r²SCAN", "before_relaxation": {"source": "a calculated one from the Alexandria database", "space_group": "C2/m", "cell": {"a": 11.555, "b": 4.32, "c": 8.899, "beta": 115}, "sites": [["La", "2a", 0, 0, 0], ["La", "4i", 0.3601, 0, 0.3046], ["Pt", "4i", 0.0801, 0, 0.4123], ["Pt", "4i", 0.2948, 0, 0.9296], ["Zn", "4i", 0.3358, 0, 0.6645]]}}, "notes_on_the_results": {"notes": ["The relaxed crystal is itself among the listed phases, one from Alexandria.", "No lower state came from starting with parallel or opposed spins."]}, "run_times": {"relaxation_and_ground_state": ["The learned potential PET-MAD, first guess at the structure, which DFT may not use (9 atoms): 11 s on 4 vCPUs (AMD EPYC).", "Our DFT code, r²SCAN single point, 3 runs (9 atoms): from 16 s (180 k-points, light settings) to 19 s (54 k-points, spin-polarised) on 4 vCPUs (AMD EPYC), summing to 51 s.", "Our DFT code, r²SCAN single point, 9 runs: from 9 s (9 atoms, 180 k-points, spin-polarised, light settings) to 27 s (18 atoms, 96 k-points, spin-polarised, light settings) on 16 vCPUs (AMD EPYC), summing to 2.0 min.", "Our DFT code, r²SCAN relaxation (9 atoms, 240 k-points, 6 steps): 17 s on 16 vCPUs (AMD EPYC).", "Our DFT code, r²SCAN single point with band energies (9 atoms, 240 k-points, bands at 314 k-points): 22 s on 16 vCPUs (AMD EPYC).", "Our DFT code, r²SCAN single point with density of states (9 atoms, 108 k-points, 864-point k-mesh for the density of states): 11 s on 16 vCPUs (AMD EPYC).", "Our DFT code, r²SCAN+SOC single point with density of states (9 atoms, 108 k-points, 864-point k-mesh for the density of states): 45 s on 16 vCPUs (AMD EPYC).", "Together these used 62 vCPU-minutes."]}}